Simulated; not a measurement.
{"formula": "Bi2O2(SeO3)", "space_group": "Aem2", "property": "the electronic and static permittivities, Born charges and optical vibrations at Γ", "method": {"name": "the dielectric response, starting from the crystal as relaxed in r²SCANh", "program": "our DFT code", "run_in": "r²SCANh", "by_quantity": ["birefringence: r²SCANh, of the electrons alone, at long wavelengths; in size", "refractive index: r²SCANh, of the electrons alone, at long wavelengths"], "in_general": "Perturbation theory gives the electronic permittivity and, except in most magnets, the Born charges. Where it can't take the ground state's functional, another stands in. Harmonic vibrations give the ions' part. Against measurements, r²SCAN's electronic permittivity was typically 5% off (HSE06's 2%), at worst 31% high or 66% low, and the top frequency 3%. Across 120 crystals, r²SCAN's static permittivity was typically 4% off below 20, and 21% above. Our DFT code gives the electrons' response and force constants. A repeat uses VASP. Our own scripts take slopes where runs give only forces or Berry phases, impose symmetry and sum rules, find the modes, and apply Gonze and Lee's formulas.", "caveats": ["Our DFT code calculated the response to a field and the vibrations at Γ by perturbation theory in r²SCANh, for the relaxed crystal. The force constants come from a coarser k-mesh than usual, and are corrected by the change that r²SCAN shows between the two. The field's k-mesh was a little too coarse. So the response is corrected by two thirds of the change that r²SCAN shows from that mesh to a converged one, since HSE06's electronic permittivity changed by about that share in our tests.", "Those differ slightly, which adds to the error of any difference between the runs, and can by itself fail a check."]}, "caution": "Some of these results are doubtful; see the notes after them.", "values": {"electronic_permittivity": 4.41, "static_permittivity": null, "refractive_index": 2.101, "birefringence": 0.124, "lowest_optical_vibration_at_Γ_in_cm⁻¹": 11, "highest_vibration_at_Γ_without_the_longitudinal_shift_in_cm⁻¹": 841, "highest_vibration_at_Γ_with_the_longitudinal_shift_in_cm⁻¹": 844}, "structure": {"cell": {"a": 11.496, "b": 16.343, "c": 5.488}, "sites": [["Bi", "4c", 0.1205, 0.25, 0], ["Bi", "4c", 0.3753, 0.25, 0.4617], ["Bi", "8d", 0.1085, 0.0851, 0.4558], ["Se", "8d", 0.3565, 0.0874, 0.9511], ["O", "4a", 0, 0, 0.2485], ["O", "4c", 0.204, 0.25, 0.3543], ["O", "8d", 0.0144, 0.1611, 0.1825], ["O", "8d", 0.2302, 0.0565, 0.078], ["O", "8d", 0.3009, 0.1562, 0.747], ["O", "8d", 0.417, 0.1484, 0.166]], "relaxed_in": "r²SCANh", "starting_structure": "a measured one from the Crystallography Open Database"}, "notes_on_the_results": {"notes": ["Our DFT code calculated the response to a field and the vibrations at Γ by perturbation theory in r²SCANh, for the relaxed crystal. The force constants come from a coarser k-mesh than usual, and are corrected by the change that r²SCAN shows between the two. The field's k-mesh was a little too coarse. So the response is corrected by two thirds of the change that r²SCAN shows from that mesh to a converged one, since HSE06's electronic permittivity changed by about that share in our tests. Uncorrected, its mean is 4.36.", "Electronic permittivity ε∞, with the ions held: 4.15 along a, 4.41 along b and 4.68 along c, with a mean of 4.41. Well below the gap and above the vibrations, the mean gives a refractive index of 2.101, and the birefringence is 0.124. Light that passes straight through the layers has indices of 2.101 and 2.162, which differ by 0.062.", "Born charges in e, as means over directions, with their range over an element's sites: Bi +3.90 to +4.60, Se +2.94, O −2.68 to −2.11.", "The static permittivity is too unsure to count as a result. A polar vibration, at 11 cm⁻¹, is too near zero to tell whether the crystal would distort, since for such a vibration a real frequency under 20 cm⁻¹ can't be told from an imaginary one. As calculated, the static permittivity would be 12.5 along a, 344 along b and 30.9 along c, with a mean of 129. The polar vibrations' mean frequency, weighted by what each adds and taken over inverse squares, is only roughly 11 cm⁻¹.", "Optical vibrations at Γ, without the longitudinal shift, run from 11 to 841 cm⁻¹, and number 93. The lowest one's kinetic energy is 62% Bi and 29% O, and the highest one's 90% O. With the field that a long polar wave brings, the highest frequency in any direction is 844 cm⁻¹."], "on_the_method": {"caveats": ["The static permittivity is too unsure to count as a result. A polar vibration, at 11 cm⁻¹, is too near zero to tell whether the crystal would distort, since for such a vibration a real frequency under 20 cm⁻¹ can't be told from an imaginary one."]}}, "run_times": {"this_calculation": ["Our DFT code, r²SCANh DFPT Γ-point phonons with their ground state (32 atoms, 6 k-points): 62 min on 16 vCPUs (AMD EPYC).", "Our DFT code, r²SCAN DFPT Γ-point phonons with their ground state, 2 runs (32 atoms): 66 s (6 k-points) and 2.2 min (24 k-points) on 16 vCPUs.", "Our DFT code, r²SCANh single point (32 atoms, 6 k-points): 77 s on 16 vCPUs (Intel Xeon).", "Our DFT code, r²SCANh DFPT permittivity and Born charges with their ground state (32 atoms, 6 k-points): 7.7 min on 16 vCPUs (AMD EPYC).", "Our DFT code, r²SCAN DFPT permittivity and Born charges with their ground state (32 atoms, 6 k-points): 72 s on 16 vCPUs (AMD EPYC).", "Our DFT code, r²SCAN DFPT permittivity and Born charges with their ground state (32 atoms, 24 k-points, further k-points of its own for the field's response): 50 s on 16 vCPUs (Intel Xeon).", "Together these used 20 vCPU-hours."]}}